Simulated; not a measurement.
{"formula": "Th6Mn23", "space_group": "Fm-3m", "property": "plasma frequency and Fermi velocity", "method": {"name": "r²SCAN", "program": "The DFT code and BoltzTraP2 26.3.1", "known_error": "In our tests on 28 metals, its plasma frequencies missed the measured ones by 13% in the median and were mostly too high, most of all in the magnets Fe and FeSn, at 1.7 and 2.6 times the measured."}, "notes": ["BoltzTraP2 interpolated the bands from 256 irreducible k-points. The sums over the Fermi surface are at 300 K, without spin–orbit coupling. The plasma frequency is Drude's, unscreened. All electrons are taken to have one mean free path λ, which isn't calculated. Correlations that make electrons heavier are left out.", "These are the figures of the magnetic order that is given, and can change much with that order.", "The remaining notes are on the crystal's structure and ground state.", "r²SCAN can give a metal moments that are too large, or that the real one lacks, and can choose the wrong order.", "r²SCAN's large moments on Mn made several metals' volumes over 5% too large in our tests."], "caution": "The crystal's structure or ground state is in some doubt; see the notes after the results.", "structure": {"cell": {"a": 12.859}, "sites": [["Th", "24e", 0.3, 0, 0], ["Mn", "4a", 0, 0, 0], ["Mn", "24d", 0, 0.25, 0.25], ["Mn", "32f", 0.1202, 0.1202, 0.1202], ["Mn", "32f", 0.3226, 0.3226, 0.3226]], "relaxed_in": "r²SCAN", "starting_structure": "a measured one from the Crystallography Open Database"}, "values": {"plasma_frequency_eV": 2.06, "rms_fermi_velocity_1e5_m_per_s": 2.31, "resistivity_times_mean_free_path_1e-16_ohm_m2": 29.4, "spin_polarisation_of_current_percent": 6}, "ground_state": {"method": "r²SCAN", "program": "dft", "energy_above_hull_meV_per_atom": 0, "magnetic_order": "ferrimagnetic"}, "notes_on_the_results": {"notes": ["The mean plasma frequency is 1.50 eV for the majority spin and 1.41 eV for the minority spin, which add in squares. In these sums the two spins have 0.29 and 0.27 states per eV and atom, with root-mean-square velocities of 2.34 and 2.27 × 10⁵ m/s. With one relaxation time, the current's spin polarisation is 6%, in favour of the majority spin.", "The remaining notes are on the crystal's structure and ground state.", "Its volume ends 8% larger than in the measured structure from which it began, which is beyond the usual error."]}, "run_times": {"this_property": ["r²SCAN single point with band energies, 14 runs (29 atoms, 6×6×6 k-mesh, spin-polarised): from 35 s (bands at 10 k-points) to 3.2 min (bands at 160 k-points) on 16 vCPUs, summing to 27 min.", "BoltzTraP2, band interpolation and Boltzmann transport, 5 runs (29 atoms): from 5 s (32 bands, 10 irreducible k-points) to 14 s (33 bands, 256 irreducible k-points) on 4 vCPUs (AMD EPYC), summing to 37 s.", "Together these used 7.1 vCPU-hours."]}}